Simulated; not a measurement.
{"material": "amorphous Zr₀.₈Si₀.₂O₂ on GaN", "family": "amorphous insulators on GaN and silicon carbide", "design": {"channel": "GaN", "host": "Zr", "guest": "Si", "share": 0.2, "nitrogen": 0}, "what": "one periodic stack of amorphous Zr₀.₈Si₀.₂O₂ and GaN(0001), with two interfaces", "formula": "Ga120Zr28H18N120O79Si7", "method": "Quenched from the melt with the learned potential PET-MAD, and partly relaxed in r²SCAN with the channel's inner planes held. The barriers use this stack's line-up, HSE06 edges for the channel, and dielectric-dependent PBE0 edges for the vibrating glass. The channel is two mirrored halves, whose backs are capped with hydrogen and face each other across a gap.", "check_against_measurements": {"summary": "Barriers for holes were compared with 18 photoemission values from three groups, mostly of simple oxides on GaN. A change of insulator within one group's values was 0.63 eV off, against 1.03 eV for predicting no change, but among the metal oxides alone it was hardly better than predicting no change. Barriers for electrons failed the same check (1.6 eV off, no better than no change), and oxynitrides, the interface's own dipole and the other properties are unchecked.", "properties": {"barrier for holes": {"bar": "missed, with an error in a change of 0.63 eV, where 0.5 was allowed and predicting no change gives 1.03", "least_change_taken_as_resolved": "0.65 eV"}}, "failed": {"barrier for electrons": "an error in a change of 1.63 eV, against a bar of 0.50 and 1.60 for predicting no change"}}, "known_limit": "Against 12 measured cases on GaN and SiC, ten of this method's conduction edges were within about 0.8 eV, as often high as low. MgO's was about 3 eV too low, and that of an oxide of Al and Ti 1.5 eV too high. So a change in the barrier for electrons between insulators was no better than predicting none.", "caveats": ["By our own rule, a cell is partly crystallised if its cations' strongest Bragg peak is over half a perfect crystal's. Glassy ones have 0.15 to 0.4 of it, and some lie between.", "The hybrid's gaps of these glasses can miss those of real films by about 2 eV either way. Silica's is 9.9 eV against a measured 8.9 (Afanas'ev and Stesmans, 2000), and MgO's barriers on GaN are 2.3 eV for holes and 0.1 for electrons, against a measured 1.2 and 2.8 (Supardan and colleagues, 2019)."], "against_photoemission": "This very pair wasn't compared. In the check's ZrO₂ on GaN, the insulator's conduction edge over the channel's valence edge is 0.32 eV below one group's measured value, and the barrier for holes is 0.75 eV above one group's measured value. This design may miss by another amount.", "quench_ps": 13.8, "partly_crystallised": false, "strongest_bragg_peak_of_the_cations": 0.271, "barriers_ev": {"electrons": 1.454, "holes": 1.494}, "r2scan_gap_at_one_k_point_ev": 2.265, "largest_force_left_ev_angstrom": 0.094, "structure_from_learned_potential": {"lattice_angstrom": [[9.567, 5.524, 0.0], [-9.567, 5.524, 0.0], [0.0, 0.0, 45.01]], "sites_fractional": [["Ga", 0.9972, 0.5018, 0.6216], ["Ga", 0.1704, 0.8307, 0.6236], ["Ga", 0.0026, 0.0004, 0.6199], ["Ga", 0.1686, 0.3395, 0.6203], ["Ga", 0.3417, 0.6764, 0.6258], ["Ga", 0.3335, 0.1676, 0.6204], ["Ga", 0.4991, 0.5041, 0.6252], ["Ga", 0.6676, 0.8393, 0.6229], ["Ga", 0.5015, 0.0062, 0.623], ["Ga", 0.6644, 0.3374, 0.6252], ["Ga", 0.8299, 0.669, 0.625], ["Ga", 0.8404, 0.1716, 0.6243], ["N", 0.1706, 0.6648, 0.6091], ["N", 0.3334, 0.0, 0.6084], ["N", 0.1676, 0.1703, 0.6077], ["N", 0.3376, 0.5081, 0.6096], ["N", 0.503, 0.8411, 0.6091], ["N", 0.4997, 0.3386, 0.6092], ["N", 0.664, 0.6703, 0.6098], ["N", 0.8352, 0.0026, 0.6085], ["N", 0.6714, 0.1736, 0.6105], ["N", 0.8283, 0.5031, 0.6096], ["N", 0.0016, 0.8297, 0.6095], ["N", 0.0013, 0.3369, 0.6075], ["Ga", 0.1679, 0.6661, 0.5659], ["Ga", 0.3332, 0.9992, 0.5653], ["Ga", 0.1669, 0.1674, 0.5647], ["Ga", 0.335, 0.5023, 0.5661], ["Ga", 0.4999, 0.8339, 0.5658], ["Ga", 0.5009, 0.3351, 0.5659], ["Ga", 0.6662, 0.6669, 0.5662], ["Ga", 0.8329, 0.0006, 0.5654], ["Ga", 0.6678, 0.1682, 0.5665], ["Ga", 0.832, 0.5003, 0.5661], ["Ga", 0.0002, 0.8314, 0.5659], ["Ga", 0.9996, 0.3335, 0.565], ["N", 0.0, 0.5, 0.5514], ["N", 0.1667, 0.8333, 0.5514], ["N", 0.0, 0.0, 0.5514], ["N", 0.1667, 0.3333, 0.5514], ["N", 0.3333, 0.6667, 0.5514], ["N", 0.3333, 0.1667, 0.5514], ["N", 0.5, 0.5, 0.5514], ["N", 0.6667, 0.8333, 0.5514], ["N", 0.5, 0.0, 0.5514], ["N", 0.6667, 0.3333, 0.5514], ["N", 0.8333, 0.6667, 0.5514], ["N", 0.8333, 0.1667, 0.5514], ["Ga", 0.0, 0.5, 0.508], ["Ga", 0.1667, 0.8333, 0.508], ["Ga", 0.0, 0.0, 0.508], ["Ga", 0.1667, 0.3333, 0.508], ["Ga", 0.3333, 0.6667, 0.508], ["Ga", 0.3333, 0.1667, 0.508], ["Ga", 0.5, 0.5, 0.508], ["Ga", 0.6667, 0.8333, 0.508], ["Ga", 0.5, 0.0, 0.508], ["Ga", 0.6667, 0.3333, 0.508], ["Ga", 0.8333, 0.6667, 0.508], ["Ga", 0.8333, 0.1667, 0.508], ["N", 0.1667, 0.6667, 0.4937], ["N", 0.3333, 1.0, 0.4937], ["N", 0.1667, 0.1667, 0.4937], ["N", 0.3333, 0.5, 0.4937], ["N", 0.5, 0.8333, 0.4937], ["N", 0.5, 0.3333, 0.4937], ["N", 0.6667, 0.6667, 0.4937], ["N", 0.8333, 1.0, 0.4937], ["N", 0.6667, 0.1667, 0.4937], ["N", 0.8333, 0.5, 0.4937], ["N", 0.0, 0.8333, 0.4937], ["N", 1.0, 0.3333, 0.4937], ["Ga", 0.1667, 0.6667, 0.4503], ["Ga", 0.3333, 1.0, 0.4503], ["Ga", 0.1667, 0.1667, 0.4503], ["Ga", 0.3333, 0.5, 0.4503], ["Ga", 0.5, 0.8333, 0.4503], ["Ga", 0.5, 0.3333, 0.4503], ["Ga", 0.6667, 0.6667, 0.4503], ["Ga", 0.8333, 1.0, 0.4503], ["Ga", 0.6667, 0.1667, 0.4503], ["Ga", 0.8333, 0.5, 0.4503], ["Ga", 0.0, 0.8333, 0.4503], ["Ga", 1.0, 0.3333, 0.4503], ["N", 0.0, 0.5, 0.436], ["N", 0.1667, 0.8333, 0.436], ["N", 0.0, 0.0, 0.436], ["N", 0.1667, 0.3333, 0.436], ["N", 0.3333, 0.6667, 0.436], ["N", 0.3333, 0.1667, 0.436], ["N", 0.5, 0.5, 0.436], ["N", 0.6667, 0.8333, 0.436], ["N", 0.5, 0.0, 0.436], ["N", 0.6667, 0.3333, 0.436], ["N", 0.8333, 0.6667, 0.436], ["N", 0.8333, 0.1667, 0.436], ["Ga", 0.0, 0.5, 0.3926], ["Ga", 0.1667, 0.8333, 0.3926], ["Ga", 0.0, 0.0, 0.3926], ["Ga", 0.1667, 0.3333, 0.3926], ["Ga", 0.3333, 0.6667, 0.3926], ["Ga", 0.3333, 0.1667, 0.3926], ["Ga", 0.5, 0.5, 0.3926], ["Ga", 0.6667, 0.8333, 0.3926], ["Ga", 0.5, 0.0, 0.3926], ["Ga", 0.6667, 0.3333, 0.3926], ["Ga", 0.8333, 0.6667, 0.3926], ["Ga", 0.8333, 0.1667, 0.3926], ["N", 0.1667, 0.6667, 0.3783], ["N", 0.3333, 1.0, 0.3783], ["N", 0.1667, 0.1667, 0.3783], ["N", 0.3333, 0.5, 0.3783], ["N", 0.5, 0.8333, 0.3783], ["N", 0.5, 0.3333, 0.3783], ["N", 0.6667, 0.6667, 0.3783], ["N", 0.8333, 1.0, 0.3783], ["N", 0.6667, 0.1667, 0.3783], ["N", 0.8333, 0.5, 0.3783], ["N", 0.0, 0.8333, 0.3783], ["N", 1.0, 0.3333, 0.3783], ["H", 0.3333, 1.0, 0.3557], ["H", 0.1667, 0.1667, 0.3557], ["H", 0.3333, 0.5, 0.3557], ["H", 0.5, 0.8333, 0.3557], ["H", 0.6667, 0.6667, 0.3557], ["H", 0.6667, 0.1667, 0.3557], ["H", 0.8333, 0.5, 0.3557], ["H", 0.0, 0.8333, 0.3557], ["H", 1.0, 0.3333, 0.3557], ["Ga", 0.0023, 0.4996, 0.999], ["Ga", 0.1674, 0.8293, 0.0007], ["Ga", 0.0017, 0.9985, 0.9968], ["Ga", 0.1693, 0.3353, 0.9994], ["Ga", 0.3388, 0.6659, 0.0006], ["Ga", 0.3363, 0.1604, 0.9985], ["Ga", 0.4973, 0.492, 0.0004], ["Ga", 0.6787, 0.824, 0.0018], ["Ga", 0.5053, 0.9974, 0.0011], ["Ga", 0.6662, 0.3318, 0.9968], ["Ga", 0.8284, 0.6752, 0.0009], ["Ga", 0.8381, 0.1647, 0.0008], ["N", 0.1697, 0.6638, 0.0141], ["N", 0.3363, 0.996, 0.0144], ["N", 0.1699, 0.1651, 0.0122], ["N", 0.3346, 0.4987, 0.0144], ["N", 0.5099, 0.8309, 0.0138], ["N", 0.5003, 0.3257, 0.0138], ["N", 0.6566, 0.6518, 0.0176], ["N", 0.838, 0.999, 0.0144], ["N", 0.6703, 0.168, 0.0133], ["N", 0.8333, 0.5036, 0.0113], ["N", 0.003, 0.8348, 0.0139], ["N", 0.0024, 0.334, 0.0146], ["Ga", 0.1668, 0.666, 0.0575], ["Ga", 0.3337, 0.0001, 0.0576], ["Ga", 0.1671, 0.1661, 0.0564], ["Ga", 0.3337, 0.4997, 0.0576], ["Ga", 0.5015, 0.8328, 0.0576], ["Ga", 0.5004, 0.3321, 0.0571], ["Ga", 0.6651, 0.6644, 0.0593], ["Ga", 0.8347, 0.0003, 0.0576], ["Ga", 0.6674, 0.1677, 0.0571], ["Ga", 0.8329, 0.5003, 0.0564], ["Ga", 0.0005, 0.8343, 0.0573], ["Ga", 0.0009, 0.3338, 0.0576], ["N", 0.0, 0.5, 0.0719], ["N", 0.1667, 0.8333, 0.0719], ["N", 0.0, 0.0, 0.0719], ["N", 0.1667, 0.3333, 0.0719], ["N", 0.3333, 0.6667, 0.0719], ["N", 0.3333, 0.1667, 0.0719], ["N", 0.5, 0.5, 0.0719], ["N", 0.6667, 0.8333, 0.0719], ["N", 0.5, 0.0, 0.0719], ["N", 0.6667, 0.3333, 0.0719], ["N", 0.8333, 0.6667, 0.0719], ["N", 0.8333, 0.1667, 0.0719], ["Ga", 0.0, 0.5, 0.1154], ["Ga", 0.1667, 0.8333, 0.1154], ["Ga", 0.0, 0.0, 0.1154], ["Ga", 0.1667, 0.3333, 0.1154], ["Ga", 0.3333, 0.6667, 0.1154], ["Ga", 0.3333, 0.1667, 0.1154], ["Ga", 0.5, 0.5, 0.1154], ["Ga", 0.6667, 0.8333, 0.1154], ["Ga", 0.5, 0.0, 0.1154], ["Ga", 0.6667, 0.3333, 0.1154], ["Ga", 0.8333, 0.6667, 0.1154], ["Ga", 0.8333, 0.1667, 0.1154], ["N", 0.1667, 0.6667, 0.1296], ["N", 0.3333, 1.0, 0.1296], ["N", 0.1667, 0.1667, 0.1296], ["N", 0.3333, 0.5, 0.1296], ["N", 0.5, 0.8333, 0.1296], ["N", 0.5, 0.3333, 0.1296], ["N", 0.6667, 0.6667, 0.1296], ["N", 0.8333, 1.0, 0.1296], ["N", 0.6667, 0.1667, 0.1296], ["N", 0.8333, 0.5, 0.1296], ["N", 0.0, 0.8333, 0.1296], ["N", 1.0, 0.3333, 0.1296], ["Ga", 0.1667, 0.6667, 0.1731], ["Ga", 0.3333, 1.0, 0.1731], ["Ga", 0.1667, 0.1667, 0.1731], ["Ga", 0.3333, 0.5, 0.1731], ["Ga", 0.5, 0.8333, 0.1731], ["Ga", 0.5, 0.3333, 0.1731], ["Ga", 0.6667, 0.6667, 0.1731], ["Ga", 0.8333, 1.0, 0.1731], ["Ga", 0.6667, 0.1667, 0.1731], ["Ga", 0.8333, 0.5, 0.1731], ["Ga", 0.0, 0.8333, 0.1731], ["Ga", 1.0, 0.3333, 0.1731], ["N", 0.0, 0.5, 0.1873], ["N", 0.1667, 0.8333, 0.1873], ["N", 0.0, 0.0, 0.1873], ["N", 0.1667, 0.3333, 0.1873], ["N", 0.3333, 0.6667, 0.1873], ["N", 0.3333, 0.1667, 0.1873], ["N", 0.5, 0.5, 0.1873], ["N", 0.6667, 0.8333, 0.1873], ["N", 0.5, 0.0, 0.1873], ["N", 0.6667, 0.3333, 0.1873], ["N", 0.8333, 0.6667, 0.1873], ["N", 0.8333, 0.1667, 0.1873], ["Ga", 0.0, 0.5, 0.2308], ["Ga", 0.1667, 0.8333, 0.2308], ["Ga", 0.0, 0.0, 0.2308], ["Ga", 0.1667, 0.3333, 0.2308], ["Ga", 0.3333, 0.6667, 0.2308], ["Ga", 0.3333, 0.1667, 0.2308], ["Ga", 0.5, 0.5, 0.2308], ["Ga", 0.6667, 0.8333, 0.2308], ["Ga", 0.5, 0.0, 0.2308], ["Ga", 0.6667, 0.3333, 0.2308], ["Ga", 0.8333, 0.6667, 0.2308], ["Ga", 0.8333, 0.1667, 0.2308], ["N", 0.1667, 0.6667, 0.245], ["N", 0.3333, 1.0, 0.245], ["N", 0.1667, 0.1667, 0.245], ["N", 0.3333, 0.5, 0.245], ["N", 0.5, 0.8333, 0.245], ["N", 0.5, 0.3333, 0.245], ["N", 0.6667, 0.6667, 0.245], ["N", 0.8333, 1.0, 0.245], ["N", 0.6667, 0.1667, 0.245], ["N", 0.8333, 0.5, 0.245], ["N", 0.0, 0.8333, 0.245], ["N", 1.0, 0.3333, 0.245], ["H", 0.3333, 1.0, 0.2677], ["H", 0.1667, 0.1667, 0.2677], ["H", 0.3333, 0.5, 0.2677], ["H", 0.5, 0.8333, 0.2677], ["H", 0.6667, 0.6667, 0.2677], ["H", 0.6667, 0.1667, 0.2677], ["H", 0.8333, 0.5, 0.2677], ["H", 0.0, 0.8333, 0.2677], ["H", 1.0, 0.3333, 0.2677], ["O", 0.7692, 0.4117, 0.8368], ["Zr", 0.8492, 0.2904, 0.8142], ["Zr", 0.0199, 0.0492, 0.8096], ["O", 0.9036, 0.9184, 0.8464], ["Zr", 0.7341, 0.2867, 0.7415], ["O", 0.2216, 0.2016, 0.8351], ["O", 0.6237, 0.8371, 0.9373], ["O", 0.453, 0.988, 0.7831], ["O", 0.6357, 0.1392, 0.8291], ["O", 0.8014, 0.1849, 0.7719], ["O", 0.6573, 0.6127, 0.7763], ["O", 0.9029, 0.2807, 0.7225], ["O", 0.5412, 0.4696, 0.8958], ["O", 0.9217, 0.0474, 0.9029], ["O", 0.509, 0.0214, 0.6644], ["O", 0.5816, 0.3182, 0.7203], ["Zr", 0.177, 0.549, 0.9266], ["O", 0.3755, 0.2011, 0.7724], ["Zr", 0.7196, 0.5292, 0.8093], ["O", 0.4955, 0.3495, 0.8258], ["Zr", 0.2506, 0.547, 0.8075], ["O", 0.1795, 0.7565, 0.7766], ["O", 0.832, 0.5054, 0.7276], ["Zr", 0.4854, 0.3345, 0.9315], ["Zr", 0.6396, 0.4996, 0.6959], ["O", 0.4753, 0.4845, 0.7241], ["O", 0.2709, 0.2397, 0.907], ["Zr", 0.0148, 0.3651, 0.6853], ["Si", 0.9328, 0.6327, 0.9019], ["O", 0.0121, 0.0239, 0.9549], ["O", 0.3758, 0.0459, 0.838], ["Si", 0.8188, 0.7628, 0.861], ["O", 0.5024, 0.4695, 0.9601], ["O", 0.8503, 0.9432, 0.7758], ["Zr", 0.3624, 0.803, 0.7589], ["O", 0.8174, 0.4583, 0.902], ["Zr", 0.311, 0.308, 0.7506], ["O", 0.1694, 0.8309, 0.9601], ["Zr", 0.3067, 0.957, 0.9335], ["O", 0.305, 0.1692, 0.7155], ["Zr", 0.3103, 0.1224, 0.8715], ["O", 0.082, 0.6383, 0.9054], ["O", 0.2097, 0.9642, 0.8964], ["O", 0.0489, 0.4366, 0.8071], ["Zr", 0.1703, 0.1715, 0.686], ["O", 0.7318, 0.1644, 0.9019], ["Zr", 0.4849, 0.1673, 0.8026], ["O", 0.0014, 0.0517, 0.7128], ["Zr", 0.8283, 0.8594, 0.9312], ["O", 0.9662, 0.4791, 0.6614], ["O", 0.7408, 0.9376, 0.7213], ["Zr", 0.9137, 0.1135, 0.7474], ["O", 0.1835, 0.5863, 0.6993], ["O", 0.6887, 0.6481, 0.8404], ["O", 0.3877, 0.8419, 0.9142], ["O", 0.7263, 0.768, 0.8894], ["Si", 0.3518, 0.3561, 0.8249], ["O", 0.4968, 0.2041, 0.8926], ["O", 0.0949, 0.1794, 0.7698], ["O", 0.9023, 0.1308, 0.8243], ["Zr", 0.5062, 0.6063, 0.8795], ["Zr", 0.8162, 0.071, 0.8683], ["O", 0.3219, 0.1526, 0.6612], ["Si", 0.1906, 0.7391, 0.694], ["O", 0.6914, 0.8782, 0.6647], ["O", 0.4104, 0.7056, 0.6656], ["O", 0.4886, 0.739, 0.7237], ["O", 0.3539, 0.6834, 0.9589], ["Zr", 0.5599, 0.9095, 0.6948], ["O", 0.6298, 0.91, 0.8552], ["Zr", 0.363, 0.5522, 0.6979], ["O", 0.797, 0.6778, 0.6653], ["Zr", 0.6678, 0.779, 0.7597], ["O", 0.0943, 0.921, 0.8029], ["O", 0.0469, 0.7326, 0.7055], ["O", 0.0039, 0.4852, 0.958], ["O", 0.3345, 0.7322, 0.8273], ["O", 0.1806, 0.3479, 0.6618], ["Si", 0.4766, 0.8306, 0.9418], ["O", 0.3664, 0.4903, 0.8434], ["O", 0.0365, 0.3494, 0.9129], ["O", 0.5954, 0.0931, 0.7182], ["Si", 0.0497, 0.7745, 0.787], ["O", 0.4882, 0.9666, 0.9604], ["Zr", 0.8396, 0.307, 0.9358], ["O", 0.9729, 0.7748, 0.7561], ["O", 0.1979, 0.3448, 0.7149], ["O", 0.3215, 0.4022, 0.7925], ["O", 0.2138, 0.8067, 0.6616], ["O", 0.3303, 0.8519, 0.7141], ["Zr", 0.0952, 0.2057, 0.9285], ["O", 0.5492, 0.8261, 0.7848], ["O", 0.7861, 0.708, 0.7185], ["O", 0.4937, 0.5072, 0.6678], ["Zr", 0.8485, 0.8788, 0.6882], ["O", 0.6856, 0.3355, 0.7828], ["O", 0.8706, 0.2748, 0.859], ["Zr", 0.5071, 0.9149, 0.8241], ["O", 0.1853, 0.357, 0.9587], ["O", 0.6666, 0.3225, 0.9544], ["Si", 0.9159, 0.6743, 0.7282], ["O", 0.7868, 0.7844, 0.9729], ["O", 0.2977, 0.6024, 0.7658], ["Zr", 0.471, 0.1572, 0.6922], ["O", 0.917, 0.6976, 0.87], ["O", 0.0169, 0.9947, 0.6608], ["O", 0.8554, 0.1713, 0.9601], ["O", 0.9234, 0.6429, 0.804], ["O", 0.344, 0.5757, 0.9018], ["O", 0.3593, 0.1479, 0.9565], ["Zr", 0.7015, 0.2948, 0.8737], ["O", 0.886, 0.1892, 0.6636], ["O", 0.6204, 0.3354, 0.6662], ["O", 0.8966, 0.7205, 0.9257]]}, "structure_after_r2scan": {"lattice_angstrom": [[9.567, 5.524, 0.0], [-9.567, 5.524, 0.0], [0.0, 0.0, 45.01]], "sites_fractional": [["Ga", 0.9946, 0.5004, 0.6223], ["Ga", 0.168, 0.8292, 0.6238], ["Ga", 0.0011, 0.9987, 0.6197], ["Ga", 0.1683, 0.3404, 0.621], ["Ga", 0.3402, 0.6746, 0.6255], ["Ga", 0.3316, 0.1667, 0.6208], ["Ga", 0.4986, 0.5034, 0.625], ["Ga", 0.6658, 0.838, 0.6224], ["Ga", 0.4998, 0.0046, 0.6232], ["Ga", 0.6623, 0.3355, 0.626], ["Ga", 0.8291, 0.6686, 0.6252], ["Ga", 0.8408, 0.1699, 0.6245], ["N", 0.1687, 0.6635, 0.6095], ["N", 0.3316, 0.999, 0.6087], ["N", 0.1661, 0.1705, 0.6081], ["N", 0.3371, 0.5073, 0.6095], ["N", 0.5012, 0.8398, 0.609], ["N", 0.4985, 0.3371, 0.6095], ["N", 0.6632, 0.6695, 0.6096], ["N", 0.834, 0.0014, 0.6083], ["N", 0.6708, 0.1723, 0.6112], ["N", 0.8262, 0.5017, 0.61], ["N", 0.0007, 0.8289, 0.6093], ["N", 0.0007, 0.3366, 0.6079], ["Ga", 0.1675, 0.6658, 0.5661], ["Ga", 0.333, 0.9991, 0.5655], ["Ga", 0.1668, 0.1676, 0.5649], ["Ga", 0.3348, 0.502, 0.566], ["Ga", 0.4997, 0.8339, 0.5657], ["Ga", 0.5008, 0.3349, 0.566], ["Ga", 0.6662, 0.6667, 0.5662], ["Ga", 0.8328, 0.0006, 0.5653], ["Ga", 0.6678, 0.1682, 0.5668], ["Ga", 0.8316, 0.5001, 0.5663], ["Ga", 1.0, 0.8312, 0.5658], ["Ga", 0.9997, 0.3336, 0.5653], ["N", 0.0, 0.5, 0.5514], ["N", 0.1667, 0.8333, 0.5514], ["N", 0.0, 0.0, 0.5514], ["N", 0.1667, 0.3333, 0.5514], ["N", 0.3333, 0.6667, 0.5514], ["N", 0.3333, 0.1667, 0.5514], ["N", 0.5, 0.5, 0.5514], ["N", 0.6667, 0.8333, 0.5514], ["N", 0.5, 0.0, 0.5514], ["N", 0.6667, 0.3333, 0.5514], ["N", 0.8333, 0.6667, 0.5514], ["N", 0.8333, 0.1667, 0.5514], ["Ga", 0.0, 0.5, 0.508], ["Ga", 0.1667, 0.8333, 0.508], ["Ga", 0.0, 0.0, 0.508], ["Ga", 0.1667, 0.3333, 0.508], ["Ga", 0.3333, 0.6667, 0.508], ["Ga", 0.3333, 0.1667, 0.508], ["Ga", 0.5, 0.5, 0.508], ["Ga", 0.6667, 0.8333, 0.508], ["Ga", 0.5, 0.0, 0.508], ["Ga", 0.6667, 0.3333, 0.508], ["Ga", 0.8333, 0.6667, 0.508], ["Ga", 0.8333, 0.1667, 0.508], ["N", 0.1667, 0.6667, 0.4937], ["N", 0.3333, 1.0, 0.4937], ["N", 0.1667, 0.1667, 0.4937], ["N", 0.3333, 0.5, 0.4937], ["N", 0.5, 0.8333, 0.4937], ["N", 0.5, 0.3333, 0.4937], ["N", 0.6667, 0.6667, 0.4937], ["N", 0.8333, 1.0, 0.4937], ["N", 0.6667, 0.1667, 0.4937], ["N", 0.8333, 0.5, 0.4937], ["N", 0.0, 0.8333, 0.4937], ["N", 1.0, 0.3333, 0.4937], ["Ga", 0.1667, 0.6667, 0.4503], ["Ga", 0.3333, 1.0, 0.4503], ["Ga", 0.1667, 0.1667, 0.4503], ["Ga", 0.3333, 0.5, 0.4503], ["Ga", 0.5, 0.8333, 0.4503], ["Ga", 0.5, 0.3333, 0.4503], ["Ga", 0.6667, 0.6667, 0.4503], ["Ga", 0.8333, 1.0, 0.4503], ["Ga", 0.6667, 0.1667, 0.4503], ["Ga", 0.8333, 0.5, 0.4503], ["Ga", 0.0, 0.8333, 0.4503], ["Ga", 1.0, 0.3333, 0.4503], ["N", 0.0, 0.5, 0.436], ["N", 0.1667, 0.8333, 0.436], ["N", 0.0, 0.0, 0.436], ["N", 0.1667, 0.3333, 0.436], ["N", 0.3333, 0.6667, 0.436], ["N", 0.3333, 0.1667, 0.436], ["N", 0.5, 0.5, 0.436], ["N", 0.6667, 0.8333, 0.436], ["N", 0.5, 0.0, 0.436], ["N", 0.6667, 0.3333, 0.436], ["N", 0.8333, 0.6667, 0.436], ["N", 0.8333, 0.1667, 0.436], ["Ga", 0.0, 0.5, 0.3926], ["Ga", 0.1667, 0.8333, 0.3926], ["Ga", 0.0, 0.0, 0.3926], ["Ga", 0.1667, 0.3333, 0.3926], ["Ga", 0.3333, 0.6667, 0.3926], ["Ga", 0.3333, 0.1667, 0.3926], ["Ga", 0.5, 0.5, 0.3926], ["Ga", 0.6667, 0.8333, 0.3926], ["Ga", 0.5, 0.0, 0.3926], ["Ga", 0.6667, 0.3333, 0.3926], ["Ga", 0.8333, 0.6667, 0.3926], ["Ga", 0.8333, 0.1667, 0.3926], ["N", 0.1667, 0.6667, 0.3783], ["N", 0.3333, 1.0, 0.3783], ["N", 0.1667, 0.1667, 0.3783], ["N", 0.3333, 0.5, 0.3783], ["N", 0.5, 0.8333, 0.3783], ["N", 0.5, 0.3333, 0.3783], ["N", 0.6667, 0.6667, 0.3783], ["N", 0.8333, 1.0, 0.3783], ["N", 0.6667, 0.1667, 0.3783], ["N", 0.8333, 0.5, 0.3783], ["N", 0.0, 0.8333, 0.3783], ["N", 1.0, 0.3333, 0.3783], ["H", 0.3333, 1.0, 0.3557], ["H", 0.1667, 0.1667, 0.3557], ["H", 0.3333, 0.5, 0.3557], ["H", 0.5, 0.8333, 0.3557], ["H", 0.6667, 0.6667, 0.3557], ["H", 0.6667, 0.1667, 0.3557], ["H", 0.8333, 0.5, 0.3557], ["H", 0.0, 0.8333, 0.3557], ["H", 1.0, 0.3333, 0.3557], ["Ga", 0.0004, 0.4992, 0.9992], ["Ga", 0.1671, 0.8302, 0.0004], ["Ga", 0.0004, 0.9986, 0.9973], ["Ga", 0.168, 0.3359, 0.9998], ["Ga", 0.3373, 0.6662, 0.0005], ["Ga", 0.3357, 0.161, 0.9987], ["Ga", 0.4968, 0.4928, 0.0009], ["Ga", 0.6769, 0.8236, 0.0018], ["Ga", 0.5039, 0.9974, 0.0012], ["Ga", 0.6649, 0.332, 0.9973], ["Ga", 0.8272, 0.6747, 0.0011], ["Ga", 0.8371, 0.165, 0.001], ["N", 0.1685, 0.664, 0.0139], ["N", 0.3356, 0.9966, 0.0145], ["N", 0.1693, 0.1658, 0.0124], ["N", 0.3339, 0.4995, 0.0145], ["N", 0.5086, 0.8308, 0.0137], ["N", 0.4995, 0.3262, 0.014], ["N", 0.6562, 0.6525, 0.018], ["N", 0.8365, 0.9988, 0.0144], ["N", 0.6693, 0.1679, 0.0135], ["N", 0.8322, 0.5038, 0.0117], ["N", 0.0023, 0.8348, 0.0139], ["N", 0.0012, 0.3341, 0.0149], ["Ga", 0.1666, 0.6661, 0.0574], ["Ga", 0.3335, 0.0002, 0.0576], ["Ga", 0.1671, 0.1664, 0.0565], ["Ga", 0.3336, 0.4999, 0.0576], ["Ga", 0.5014, 0.8328, 0.0575], ["Ga", 0.5002, 0.3322, 0.0572], ["Ga", 0.665, 0.6646, 0.0595], ["Ga", 0.8344, 0.0003, 0.0576], ["Ga", 0.6672, 0.1676, 0.0572], ["Ga", 0.8326, 0.5004, 0.0565], ["Ga", 0.0005, 0.8343, 0.0573], ["Ga", 0.0006, 0.3338, 0.0577], ["N", 0.0, 0.5, 0.0719], ["N", 0.1667, 0.8333, 0.0719], ["N", 0.0, 0.0, 0.0719], ["N", 0.1667, 0.3333, 0.0719], ["N", 0.3333, 0.6667, 0.0719], ["N", 0.3333, 0.1667, 0.0719], ["N", 0.5, 0.5, 0.0719], ["N", 0.6667, 0.8333, 0.0719], ["N", 0.5, 0.0, 0.0719], ["N", 0.6667, 0.3333, 0.0719], ["N", 0.8333, 0.6667, 0.0719], ["N", 0.8333, 0.1667, 0.0719], ["Ga", 0.0, 0.5, 0.1154], ["Ga", 0.1667, 0.8333, 0.1154], ["Ga", 0.0, 0.0, 0.1154], ["Ga", 0.1667, 0.3333, 0.1154], ["Ga", 0.3333, 0.6667, 0.1154], ["Ga", 0.3333, 0.1667, 0.1154], ["Ga", 0.5, 0.5, 0.1154], ["Ga", 0.6667, 0.8333, 0.1154], ["Ga", 0.5, 0.0, 0.1154], ["Ga", 0.6667, 0.3333, 0.1154], ["Ga", 0.8333, 0.6667, 0.1154], ["Ga", 0.8333, 0.1667, 0.1154], ["N", 0.1667, 0.6667, 0.1296], ["N", 0.3333, 1.0, 0.1296], ["N", 0.1667, 0.1667, 0.1296], ["N", 0.3333, 0.5, 0.1296], ["N", 0.5, 0.8333, 0.1296], ["N", 0.5, 0.3333, 0.1296], ["N", 0.6667, 0.6667, 0.1296], ["N", 0.8333, 1.0, 0.1296], ["N", 0.6667, 0.1667, 0.1296], ["N", 0.8333, 0.5, 0.1296], ["N", 0.0, 0.8333, 0.1296], ["N", 1.0, 0.3333, 0.1296], ["Ga", 0.1667, 0.6667, 0.1731], ["Ga", 0.3333, 1.0, 0.1731], ["Ga", 0.1667, 0.1667, 0.1731], ["Ga", 0.3333, 0.5, 0.1731], ["Ga", 0.5, 0.8333, 0.1731], ["Ga", 0.5, 0.3333, 0.1731], ["Ga", 0.6667, 0.6667, 0.1731], ["Ga", 0.8333, 1.0, 0.1731], ["Ga", 0.6667, 0.1667, 0.1731], ["Ga", 0.8333, 0.5, 0.1731], ["Ga", 0.0, 0.8333, 0.1731], ["Ga", 1.0, 0.3333, 0.1731], ["N", 0.0, 0.5, 0.1873], ["N", 0.1667, 0.8333, 0.1873], ["N", 0.0, 0.0, 0.1873], ["N", 0.1667, 0.3333, 0.1873], ["N", 0.3333, 0.6667, 0.1873], ["N", 0.3333, 0.1667, 0.1873], ["N", 0.5, 0.5, 0.1873], ["N", 0.6667, 0.8333, 0.1873], ["N", 0.5, 0.0, 0.1873], ["N", 0.6667, 0.3333, 0.1873], ["N", 0.8333, 0.6667, 0.1873], ["N", 0.8333, 0.1667, 0.1873], ["Ga", 0.0, 0.5, 0.2308], ["Ga", 0.1667, 0.8333, 0.2308], ["Ga", 0.0, 0.0, 0.2308], ["Ga", 0.1667, 0.3333, 0.2308], ["Ga", 0.3333, 0.6667, 0.2308], ["Ga", 0.3333, 0.1667, 0.2308], ["Ga", 0.5, 0.5, 0.2308], ["Ga", 0.6667, 0.8333, 0.2308], ["Ga", 0.5, 0.0, 0.2308], ["Ga", 0.6667, 0.3333, 0.2308], ["Ga", 0.8333, 0.6667, 0.2308], ["Ga", 0.8333, 0.1667, 0.2308], ["N", 0.1667, 0.6667, 0.245], ["N", 0.3333, 1.0, 0.245], ["N", 0.1667, 0.1667, 0.245], ["N", 0.3333, 0.5, 0.245], ["N", 0.5, 0.8333, 0.245], ["N", 0.5, 0.3333, 0.245], ["N", 0.6667, 0.6667, 0.245], ["N", 0.8333, 1.0, 0.245], ["N", 0.6667, 0.1667, 0.245], ["N", 0.8333, 0.5, 0.245], ["N", 0.0, 0.8333, 0.245], ["N", 1.0, 0.3333, 0.245], ["H", 0.3333, 1.0, 0.2677], ["H", 0.1667, 0.1667, 0.2677], ["H", 0.3333, 0.5, 0.2677], ["H", 0.5, 0.8333, 0.2677], ["H", 0.6667, 0.6667, 0.2677], ["H", 0.6667, 0.1667, 0.2677], ["H", 0.8333, 0.5, 0.2677], ["H", 0.0, 0.8333, 0.2677], ["H", 1.0, 0.3333, 0.2677], ["O", 0.7469, 0.393, 0.8372], ["Zr", 0.8307, 0.2755, 0.8143], ["Zr", 0.0047, 0.0419, 0.8093], ["O", 0.895, 0.9133, 0.8477], ["Zr", 0.7154, 0.271, 0.7418], ["O", 0.2026, 0.2037, 0.8357], ["O", 0.6196, 0.836, 0.9381], ["O", 0.4383, 0.9757, 0.7843], ["O", 0.6116, 0.117, 0.8307], ["O", 0.7836, 0.1691, 0.7719], ["O", 0.645, 0.6003, 0.7763], ["O", 0.8867, 0.2717, 0.7226], ["O", 0.5257, 0.4677, 0.8953], ["O", 0.9116, 0.0423, 0.9036], ["O", 0.4983, 0.0131, 0.6646], ["O", 0.5612, 0.3022, 0.721], ["Zr", 0.1703, 0.5466, 0.9266], ["O", 0.3555, 0.1894, 0.7738], ["Zr", 0.7038, 0.5159, 0.8096], ["O", 0.4809, 0.3475, 0.8247], ["Zr", 0.2326, 0.5395, 0.8073], ["O", 0.1628, 0.7507, 0.7768], ["O", 0.809, 0.4932, 0.7269], ["Zr", 0.477, 0.3364, 0.9315], ["Zr", 0.626, 0.4853, 0.6968], ["O", 0.4592, 0.4701, 0.7237], ["O", 0.2606, 0.2432, 0.9091], ["Zr", 0.007, 0.3604, 0.6864], ["Si", 0.9205, 0.6221, 0.9017], ["O", 0.0049, 0.0214, 0.9557], ["O", 0.3507, 0.0587, 0.8388], ["Si", 0.8103, 0.7554, 0.8611], ["O", 0.499, 0.4704, 0.9607], ["O", 0.8353, 0.9322, 0.775], ["Zr", 0.3451, 0.7944, 0.759], ["O", 0.8033, 0.448, 0.9017], ["Zr", 0.2917, 0.2935, 0.7509], ["O", 0.1733, 0.8362, 0.9601], ["Zr", 0.3068, 0.9625, 0.9327], ["O", 0.2862, 0.1555, 0.7158], ["Zr", 0.2907, 0.1265, 0.8733], ["O", 0.0708, 0.6303, 0.9054], ["O", 0.1955, 0.9656, 0.8977], ["O", 0.0297, 0.4226, 0.8082], ["Zr", 0.1579, 0.1644, 0.6857], ["O", 0.7182, 0.1549, 0.9032], ["Zr", 0.4651, 0.1537, 0.8039], ["O", 0.9907, 0.0421, 0.7127], ["Zr", 0.8227, 0.8522, 0.9314], ["O", 0.9572, 0.4715, 0.6619], ["O", 0.7293, 0.9286, 0.7203], ["Zr", 0.8969, 0.1015, 0.7465], ["O", 0.1744, 0.5793, 0.6992], ["O", 0.6804, 0.6427, 0.8403], ["O", 0.3857, 0.8454, 0.9141], ["O", 0.7204, 0.761, 0.8899], ["Si", 0.3369, 0.3528, 0.8242], ["O", 0.4797, 0.1967, 0.8947], ["O", 0.0773, 0.1692, 0.7699], ["O", 0.8739, 0.1088, 0.8241], ["Zr", 0.4973, 0.6084, 0.8783], ["Zr", 0.7995, 0.0541, 0.8691], ["O", 0.3145, 0.1511, 0.6615], ["Si", 0.1775, 0.7303, 0.6943], ["O", 0.6834, 0.874, 0.664], ["O", 0.4006, 0.7017, 0.6657], ["O", 0.4776, 0.7252, 0.7229], ["O", 0.3488, 0.6839, 0.9588], ["Zr", 0.5461, 0.8954, 0.6942], ["O", 0.614, 0.8859, 0.8566], ["Zr", 0.3515, 0.5399, 0.6967], ["O", 0.7966, 0.6785, 0.6653], ["Zr", 0.6587, 0.764, 0.7572], ["O", 0.0713, 0.9083, 0.8033], ["O", 0.035, 0.7193, 0.708], ["O", 0.9967, 0.4834, 0.9583], ["O", 0.3316, 0.7312, 0.8249], ["O", 0.1826, 0.3529, 0.6627], ["Si", 0.4725, 0.831, 0.9417], ["O", 0.3546, 0.4892, 0.8426], ["O", 0.0278, 0.3477, 0.9131], ["O", 0.5784, 0.0784, 0.7189], ["Si", 0.0297, 0.7617, 0.7877], ["O", 0.4863, 0.9674, 0.9606], ["Zr", 0.8316, 0.3058, 0.9359], ["O", 0.9458, 0.7552, 0.7574], ["O", 0.1814, 0.3353, 0.7155], ["O", 0.3031, 0.3959, 0.7918], ["O", 0.1945, 0.8025, 0.6627], ["O", 0.3168, 0.8428, 0.7143], ["Zr", 0.081, 0.2031, 0.9298], ["O", 0.5403, 0.8133, 0.7821], ["O", 0.7708, 0.6993, 0.7184], ["O", 0.4905, 0.5053, 0.6675], ["Zr", 0.8398, 0.8722, 0.6871], ["O", 0.6715, 0.3209, 0.7834], ["O", 0.851, 0.2575, 0.8591], ["Zr", 0.5153, 0.8999, 0.8208], ["O", 0.1774, 0.3574, 0.9593], ["O", 0.6646, 0.3229, 0.9553], ["Si", 0.8977, 0.662, 0.7284], ["O", 0.782, 0.7803, 0.9729], ["O", 0.2778, 0.5949, 0.7658], ["Zr", 0.4545, 0.1435, 0.6926], ["O", 0.9066, 0.6885, 0.8701], ["O", 0.0102, 0.9888, 0.6605], ["O", 0.8554, 0.174, 0.9603], ["O", 0.9098, 0.6292, 0.8057], ["O", 0.3382, 0.5785, 0.9018], ["O", 0.3574, 0.1504, 0.9571], ["Zr", 0.682, 0.2764, 0.8741], ["O", 0.8924, 0.1839, 0.6637], ["O", 0.6121, 0.3273, 0.667], ["O", 0.8865, 0.7091, 0.9263]]}, "definitions": "The barrier for holes is the channel's valence edge less the insulator's, and that for electrons is the insulator's conduction edge less the channel's. By our own rule, the glass's valence edge passes over one filled level for every 20 anions, which in oxides usually puts it 0.2 to 0.7 eV under the highest, and with nitrogen can put it further. Its conduction edge passes over up to as many empty levels that are spread over fewer than ten atoms.", "run_times": ["r²SCAN and HSE06 on the channel's crystal (4 atoms): 11 s on 16 vCPUs (Intel Xeon).", "melt, quench and vibrations of the glass with PET-MAD, 6 runs (105 atoms): 1,976 to 2,163 s each on 4 vCPUs (AMD EPYC).", "r²SCAN relaxation of the glass in the DFT code, 6 runs (105 atoms): 172 to 545 s each on 16 vCPUs (AMD EPYC, Intel Xeon).", "levels of the glass in the DFT code, once with HSE06 and twice with dielectric-dependent PBE0, 6 runs (105 atoms): 219 to 463 s each on 16 vCPUs (AMD EPYC, Intel Xeon).", "melt and quench of the insulator on the channel with PET-MAD, 10 runs (282 atoms): 1,074 to 4,193 s each on 16 vCPUs (AMD EPYC, Intel Xeon).", "r²SCAN relaxation of the stack in the DFT code, 10 runs (372 atoms): 355 to 721 s each on 16 vCPUs (AMD EPYC, Intel Xeon)."]}